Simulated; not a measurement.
{"capacitor": "A film of tetragonal (P4mm) BaTiO₃ (001), 9 cation planes thick, ending in BaO, at the polar bulk's lattice, between RuO₂-ended SrRuO₃(001) electrodes", "model": "It's a periodic stack at 0 K, which starts as one domain with abrupt, coherent interfaces, though the search may move their outermost anions. One slab of the electrode joins the film's top to the next image's bottom, which shorts the capacitor. The cell's area is 15.7 Å², each plane has 1 of the film's cations, and the electrodes are strained onto it. All but three planes at each face of the film move sideways as one, so in its middle the octahedra can't tilt, nor the film polarise in its plane. Each electrode is centred on the fourfold axis of a simple perovskite's cell, and the stack is held to whatever symmetry it has.", "method": "Plane-wave PAW DFT in VASP 6.6.1 at 520 eV, with 6 irreducible k-points, Gaussian smearing of 0.15 eV and no spin. For each face the learned potential PET-MAD proposed structures, from the registries that keep a simple perovskite's fourfold axis, at one orientation of the electrode. The whole stack's atoms and its third cell vector were then relaxed in r²SCAN+rVV10, with PET-MAD proposing the steps. Every other method is a single point on that structure. A barrier is the distance from the Fermi level to the film's band edge, extrapolated to its outermost cations along the straight line of the electrostatic potential at its middle's atoms, whose slope is the field. In a polar (001) fluorite that line is fitted with a tail from each face, which falls to 31% a plane, so its field is the one that the middle would have without the faces' distortions. r²SCAN+rVV10's edges are those of a crystal that repeats the film's middle, on a Γ-centred mesh and without spin–orbit coupling. Each other method's edges are those, moved by its difference from r²SCAN+rVV10 in the bulk. r²SCAN+rVV10, PBEsol, LDA and RPBE, whose gaps are too small, are each self-consistent in the whole stack, as is TASK, whose gap is wider. The values with HSE06's edges keep r²SCAN+rVV10's potential and Fermi level in the stack. The polarisation is the Berry phase of the crystal that repeats the middle, and the displacement field adds the electrons' response to the film's field, by PBEsol's optical permittivity. A layer's offset is null where it lacks a fifth or more of the bulk's anions. A contact is a pair within 1.2 times the sum of its covalent radii, and isn't a bond where anions lie between two metals.", "known_errors": "These ideal interfaces miss our marks against measured ones, which are rough, oxidised and full of defects. Our 52 barriers with HSE06's edges are a mean of 0.6 eV (28%) off, counting three that we couldn't calculate as wholly wrong, and their changes between electrodes 0.47 eV (94%), with 71% of signs right. In GaN the Fermi level always came out too near the valence band, by up to 1.2 eV. In our own tests, HSE06 in the whole stack differed from its edges alone by a mean of 0.15 eV, and by up to 0.7 (25%). An electrode twice as thick moved two stacks' barriers by up to 0.07 eV (3%), and Quantum ESPRESSO matched VASP's PBEsol barriers to a mean of 0.01 eV (under 1%). The barriers' changes on switching also miss our mark. Eight are a mean of 0.7 eV (130%) from measured ones, which is worse than guessing no change. SrRuO₃'s screening length on BaTiO₃ is 2.1 and 3.4 times two measured ones. An electrode twice as thick moved two stacks' changes by 0.05 eV (14 and 10%). Faces of nearly the same energy can have very different barriers, and the search can miss a lower one. Between HfO₂, Hf₀.₅Zr₀.₅O₂ and ZrO₂ on one electrode, beyond the usual shift between those films, 30% of the barriers differed by over 0.25 eV (14% of their mean), and the worst by 2.5 eV, which can reverse the change on switching. So such a difference may come from the face that was found, and not from the film or electrode.", "numerical_checks": "The relaxation took 8 DFT points, and left a largest force of 0.010 eV/Å. A single point with spin ended with moments of up to 1.44 µB, on Ru, and an energy 1.175 eV a cell lower. A finer k-mesh moves PBEsol's barriers by up to 0.011 eV (0.6% of its gap), and the voltage across the film from -0.060 to -0.061 V (by 1%). Spin moves r²SCAN+rVV10's barriers by up to 0.082 eV (3.7% of its gap), and the voltage across the film from -0.065 to -0.060 V (by 8%).", "doubts": ["Some of these results are doubtful; see the notes after them."], "the_film's_bulk": {"lattice": "stress-free", "atoms_in_its_cell": 5, "that_cell's_r²SCAN+rVV10_edges_A": [3.965, 3.965, 4.061], "angles_deg": [90.0, 90.0, 90.0], "gaps_eV": {"r²SCAN+rVV10": 2.23, "PBEsol": 1.83, "LDA": 1.78, "RPBE": 1.91, "TASK": 2.62, "HSE06": 3.33}, "the_polar_phase's_r²SCAN+rVV10_polarisation_across_the_film_uC_per_cm2": 34.4, "its_PBEsol_optical_permittivity": 5.65}, "the_electrodes": {"crystal": "cubic perovskite SrRuO₃", "face": "RuO₂-ended SrRuO₃(001)", "r²SCAN+rVV10_bulk_a_b_c_A": [3.919, 3.919, 3.919], "principal_strains_to_fit_the_film_percent": [1.2, 1.2], "atomic_planes": 7, "atoms_in_its_first_plane": {"Ru": 1, "O": 2}}, "polarised_upwards": {"outcome": "Its middle lost most of its polarisation across the film.", "between_the_outermost_cation_planes_A": 16.0, "barriers_at_the_bottom_and_top_eV": {"HSE06's edges on r²SCAN+rVV10's line-up": {"for_electrons": [1.11, 1.05], "for_holes": [2.17, 2.24]}, "r²SCAN+rVV10": {"for_electrons": [0.72, 0.66], "for_holes": [1.46, 1.52]}, "PBEsol": {"for_electrons": [0.46, 0.4], "for_holes": [1.32, 1.38]}, "LDA": {"for_electrons": [0.42, 0.36], "for_holes": [1.31, 1.37]}, "RPBE": {"for_electrons": [0.53, 0.46], "for_holes": [1.34, 1.4]}, "TASK": {"for_electrons": [0.89, 0.82], "for_holes": [1.68, 1.75]}, "PBEsol_on_a_finer_k-mesh": {"for_electrons": [0.47, 0.41], "for_holes": [1.31, 1.37]}, "r²SCAN+rVV10_with_spin": {"for_electrons": [0.64, 0.58], "for_holes": [1.54, 1.6]}}, "upward_field_in_the_film_MV_per_cm": {"r²SCAN+rVV10": -0.4, "PBEsol": -0.4, "LDA": -0.4, "RPBE": -0.4, "TASK": -0.4}, "r²SCAN+rVV10_in_the_middle": {"upward_polarisation_of_its_structure_at_no_field_uC_per_cm2": 1.9, "upward_displacement_field_uC_per_cm2": 1.7, "strain_across_the_film_percent": -1.7}, "r²SCAN+rVV10_cation_planes_from_the_bottom": {"height_A": [0.0, 2.01, 4.0, 6.0, 7.99, 9.99, 11.99, 13.99, 16.0], "cations'_offset_above_their_layer's_anions_A": [-0.03, 0.01, 0.01, 0.01, 0.01, 0.01, 0.01, 0.0, 0.04], "that_offset_in_the_bulk_A": [0.13, 0.14, 0.13, 0.14, 0.13, 0.14, 0.13, 0.14, 0.13], "states_at_the_Fermi_level_per_eV_and_cation": [0.024, 0.036, 0.00096, 0.0014, 4.7e-05, 0.0015, 0.00093, 0.038, 0.024], "cations'_mean_Bader_charge_e": [1.57, 2.3, 1.56, 2.31, 1.56, 2.31, 1.56, 2.3, 1.57]}, "r²SCAN+rVV10_interfaces": {"bottom": {"outermost_cations_to_the_electrode's_first_plane_A": 2.02, "that_plane's_buckling_A": 0.07, "outermost_non-metals'_heights_beyond_those_cations_A": {"O": [-0.03]}, "contacts_from_the_film_to_the_electrode": [{"pair": "O–Ru", "per_nm2": 6.4, "shortest_and_mean_A": [2.01, 2.01]}, {"pair": "Ba–O", "per_nm2": 25.4, "shortest_and_mean_A": [2.85, 2.85]}, {"pair": "Ba–Ru", "per_nm2": 25.4, "shortest_and_mean_A": [3.43, 3.43]}, {"pair": "Ba–Sr", "per_nm2": 6.4, "shortest_and_mean_A": [3.94, 3.94]}], "Bader_charge_of_the_electrode's_nearer_half_e_per_nm2": -1.38, "outermost_non-metals'_mean_Bader_charges_e": {"O": -1.19}, "search": "Of 2 structures relaxed on PET-MAD, no other was distinct and low enough to try in DFT."}, "top": {"outermost_cations_to_the_electrode's_first_plane_A": 2.02, "that_plane's_buckling_A": 0.06, "outermost_non-metals'_heights_beyond_those_cations_A": {"O": [-0.04]}, "contacts_from_the_film_to_the_electrode": [{"pair": "O–Ru", "per_nm2": 6.4, "shortest_and_mean_A": [2.02, 2.02]}, {"pair": "Ba–O", "per_nm2": 25.4, "shortest_and_mean_A": [2.84, 2.84]}, {"pair": "Ba–Ru", "per_nm2": 25.4, "shortest_and_mean_A": [3.43, 3.43]}, {"pair": "Ba–Sr", "per_nm2": 6.4, "shortest_and_mean_A": [3.94, 3.94]}], "Bader_charge_of_the_electrode's_nearer_half_e_per_nm2": -1.44, "outermost_non-metals'_mean_Bader_charges_e": {"O": -1.19}, "search": "Of 2 structures relaxed on PET-MAD, no other was distinct and low enough to try in DFT."}}, "r²SCAN+rVV10_structure": {"formula": "Ba5O24Ti4Ru4Sr3", "cell_A": [[3.965, 0.0, 0.0], [0.0, 3.965, 0.0], [0.0, 0.0, 31.629]], "atoms_x_y_z_A": "O 0.00 1.98 -5.90; O 1.98 3.97 -5.90; Ru 1.98 1.98 -5.89; O 1.98 1.98 -3.96; Sr 0.00 3.97 -3.94; O 0.00 1.98 -2.04; O 1.98 3.97 -2.04; Ru 1.98 1.98 -1.97; Ba 0.00 3.97 0.00; O 1.98 1.98 0.03; O 1.98 3.97 2.00; O 0.00 1.98 2.00; Ti 1.98 1.98 2.01; O 1.98 1.98 3.99; Ba 0.00 3.97 4.00; O 1.98 3.97 5.99; O 0.00 1.98 5.99; Ti 1.98 1.98 6.00; Ba 0.00 3.97 7.99; O 1.98 1.98 7.99; Ti 1.98 1.98 9.99; O 1.98 3.97 9.99; O 0.00 1.98 9.99; O 1.98 1.98 11.98; Ba 0.00 3.97 11.99; O 1.98 3.97 13.98; O 0.00 1.98 13.98; Ti 1.98 1.98 13.99; O 1.98 1.98 15.95; Ba 0.00 3.97 16.00; Ru 1.98 1.98 17.97; O 0.00 1.98 18.04; O 1.98 3.97 18.04; Sr 0.00 3.97 19.94; O 1.98 1.98 19.95; Ru 1.98 1.98 21.88; O 0.00 1.98 21.89; O 1.98 3.97 21.89; Sr 0.00 3.97 23.81; O 1.98 1.98 23.81"}}, "notes_on_the_results": {"doubts": ["The film is too thin for its middle to be clear of its faces' distortions. ", "In this stack, the film didn't keep its starting state throughout. Its middle lost most of its polarisation across the film."]}, "run_times": ["r²SCAN+rVV10 relaxation of the film's bulk crystal in VASP (5 atoms): 494 s on 32 vCPUs (AMD EPYC).", "r²SCAN+rVV10, PBEsol, LDA, RPBE, TASK band edges of the film's bulk crystal in VASP (5 atoms): 51 s on 32 vCPUs (AMD EPYC).", "HSE06 band edges of the film's bulk crystal in VASP (5 atoms): 881 s on 32 vCPUs (AMD EPYC).", "r²SCAN+rVV10 Berry phases and PBEsol optical permittivity of the film's bulk crystal in VASP (5 atoms): 1,003 s on 32 vCPUs (AMD EPYC).", "r²SCAN+rVV10 relaxation of an electrode's bulk crystal in VASP (5 atoms): 482 s on 16 vCPUs (AMD EPYC).", "search for an interface's structure with the learned potential PET-MAD, 2 runs (35 atoms): 36 to 38 s each on 8 vCPUs (AMD EPYC).", "first relaxation of a capacitor with the learned potential PET-MAD (40 atoms): 20 s on 8 vCPUs (Intel Xeon).", "r²SCAN+rVV10 relaxation of a capacitor in VASP, with steps from PET-MAD (40 atoms): 1,023 s on 32 vCPUs (AMD EPYC).", "r²SCAN+rVV10 single point of a capacitor in VASP, with Bader charges by critic2 (40 atoms): 143 s on 32 vCPUs (AMD EPYC).", "PBEsol, LDA, RPBE single points of a capacitor in VASP (40 atoms): 212 s on 32 vCPUs (AMD EPYC).", "PBEsol single point of a capacitor in VASP (40 atoms): 157 s on 32 vCPUs (AMD EPYC).", "r²SCAN+rVV10 single point of a capacitor with spin in VASP (40 atoms): 253 s on 32 vCPUs (AMD EPYC).", "TASK single point of a capacitor in VASP (40 atoms): 234 s on 32 vCPUs (AMD EPYC).", "r²SCAN+rVV10 band edges and Berry phase of a crystal that repeats the film's middle in VASP (5 atoms): 162 s on 32 vCPUs (AMD EPYC)."]}